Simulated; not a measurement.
{"formula": "Zn3BeTe4", "space_group": "P-43m", "property": "lattice thermal conductivity", "of": {"temperature_K": 600}, "method": {"name": "the phonons' Boltzmann equation with three-phonon, four-phonon and isotope scattering, and wave-like tunnelling between branches, on forces from r²SCAN+rVV10", "program": "The DFT code, phono3py 4.13 and FourPhonon 1.3, with our own scripts for the force constants", "known_error": "In our test of r²SCAN near 300 K on 44 crystals that are bonded in three dimensions, it lay typically 13% above single crystals' measured values and 50% above polycrystals', and one in ten was off by a factor of 2."}, "notes": ["Zn and Be are ordered here on sites with like surroundings, over which a real sample may mix them at random. The conductivity is the ordered model's. Scattering by disorder is left out, so the disordered alloy's may be several times lower, above all where it mixes unlike masses.", "The conductivity is a mean over directions, for the perfect lattice as it is at 0 K, whether or not that survives to this temperature.", "The force constants were fitted to the forces in 78 randomly displaced supercells, with Born charges found by perturbation theory with r²SCAN.", "The strongest bonds set the cubic forces' share, which says little of a loosely held atom.", "The carriers' medians are weighted by the heat that each mode carries, and that of the free path needn't be the product of the other two. These medians follow whichever modes still carry the heat, so more scattering can raise them.", "Branches are counted from the lowest at each wavevector.", "The phonons' mesh has 1,331 wavevectors, and a listed mode's share of the heat is that of all its equivalent wavevectors together. The modes nearest Γ also stand for the longer waves that the mesh misses, so their shares, and those of the lowest frequencies, depend on the mesh. The four-phonon rates are sampled at random, so the lifetime and share of a mode that is scattered mostly that way can be far off.", "Tunnelling between branches is in the conductivity, and is left out of the shares of the heat and of the medians.", "The grains' walls are taken to scatter every phonon.", "Wavevectors q are in the reciprocal axes of the conventional cell.", "The values leave out spin–orbit coupling.", "The remaining notes are on the crystal's structure and ground state.", "The gap in r²SCAN+rVV10 is typically 20 to 30% too narrow, by our tests.", "With spin–orbit coupling a gap in r²SCAN+rVV10 is usually too narrow, so it needn't be nearer the real one than the gap without."], "structure": {"cell": {"a": 5.972}, "sites": [["Zn", "3c", 0, 0.5, 0.5], ["Be", "1a", 0, 0, 0], ["Te", "4e", 0.2393, 0.2393, 0.2393]], "relaxed_in": "r²SCAN+rVV10", "starting_structure": "a calculated one, made by putting other elements into a structure from the Materials Project or the Crystallography Open Database and relaxing it with the learned potential PET-OMat"}, "values": {"conductivity_W_per_m_K": 7.1, "isotopically_pure_conductivity_W_per_m_K": 7.3, "conductivity_in_100_nm_grains_W_per_m_K": 3.7, "frequency_below_which_heat_is_carried_in_100_nm_grains_cm-1": {"50%": 50, "90%": 90}, "percent_of_heat_by_the_lowest_three_branches_in_100_nm_grains": 59, "lattice_thermal_diffusivity_mm2_per_s": 4.7, "isochoric_heat_capacity_MJ_per_m3_K": 1.53, "heat_carriers": {"median_free_path_nm": 130, "median_speed_km_per_s": 2.1, "median_lifetime_ps": 62, "percent_of_heat_capacity_that_carries_half_the_heat": 1.1}, "frequency_below_which_heat_is_carried_cm-1": {"50%": 35, "90%": 79}, "percent_of_heat_by_frequency_cm-1": {"0 to 20": 16, "20 to 30": 25, "30 to 40": 17, "40 to 50": 12, "50 to 60": 7, "60 to 70": 6, "70 to 80": 6, "80 to 90": 4, "90 to 100": 1, "over 100": 4}, "percent_of_heat_by_branch": {"1": 30, "2": 23, "3": 23, "4": 2, "5": 2, "6": 5, "7 to 24": 14}, "modes_that_carry_the_most_heat": [{"branch": 3, "at": "q = (1/11, 1/11, 0)", "equivalent_wavevectors": 12, "frequency_cm-1": 30, "speed_km_per_s": 4.0, "lifetime_ps": 130, "percent_of_heat": 8.1}, {"branch": 3, "at": "q = (1/11, 0, 0)", "equivalent_wavevectors": 6, "frequency_cm-1": 19, "speed_km_per_s": 3.8, "lifetime_ps": 190, "percent_of_heat": 6.2}, {"branch": 1, "at": "q = (2/11, 1/11, 0)", "equivalent_wavevectors": 24, "frequency_cm-1": 23, "speed_km_per_s": 2.3, "lifetime_ps": 110, "percent_of_heat": 3.6}, {"branch": 2, "at": "q = (2/11, 1/11, 0)", "equivalent_wavevectors": 24, "frequency_cm-1": 29, "speed_km_per_s": 2.3, "lifetime_ps": 98, "percent_of_heat": 3.3}, {"branch": 1, "at": "q = (2/11, 1/11, 1/11)", "equivalent_wavevectors": 24, "frequency_cm-1": 25, "speed_km_per_s": 2.1, "lifetime_ps": 110, "percent_of_heat": 3.0}, {"branch": 1, "at": "q = (1/11, 1/11, 0)", "equivalent_wavevectors": 12, "frequency_cm-1": 13, "speed_km_per_s": 1.8, "lifetime_ps": 230, "percent_of_heat": 2.9}, {"branch": 1, "at": "q = (3/11, 2/11, 1/11)", "equivalent_wavevectors": 48, "frequency_cm-1": 34, "speed_km_per_s": 1.8, "lifetime_ps": 77, "percent_of_heat": 2.6}, {"branch": 2, "at": "q = (2/11, 1/11, 1/11)", "equivalent_wavevectors": 24, "frequency_cm-1": 27, "speed_km_per_s": 1.9, "lifetime_ps": 110, "percent_of_heat": 2.5}], "heat_capacity_weighted_anharmonic_linewidth_percent_of_frequency": 2.1, "that_linewidth_without_four_phonon_scattering_percent": 0.7, "cubic_forces_at_classical_thermal_displacements_percent_of_harmonic": 28, "four_phonon_percent_of_heat_carrying_phonons_scattering": 26, "tunnelling_percent_of_conductivity": 2}, "ground_state": {"method": "r²SCAN+rVV10", "program": "dft", "energy_above_hull_meV_per_atom": 12, "magnetic_order": "none"}, "notes_on_the_results": {"notes": ["The conductivity would be 146% higher without four-phonon scattering, and 1% lower in the relaxation-time approximation. The rise without four-phonon scattering is more than those collisions' share suggests, partly since it rests on modes with little other scattering, which are sampled coarsely.", "Our own correction for the longest sound waves, which phono3py's mesh samples poorly, gives 10% of the conductivity.", "Tunnelling isn't calculated again for the mean values without four-phonon scattering, with one isotope of each element and in grains, but is held at 0.15 W/(m K).", "By the fitted force constants, the lowest optical mode at Γ is 59 cm⁻¹, with 55% of its kinetic energy on Te and 45% on Zn; and the lowest mode of the waves that double the cell, at R, is 45 cm⁻¹, with 60% of its kinetic energy on Te and 40% on Zn.", "A separate calculation of its harmonic spectrum, by frozen waves, found no imaginary mode at its own wavevectors."]}, "run_times": {"this_property": ["Drawing of randomly displaced supercells: 1 s on 4 vCPUs (AMD EPYC).", "r²SCAN+rVV10 single point, 56 runs: from 5 s (32 atoms, 2×2×2 k-mesh) to 29 s (40 atoms, 18 k-points) on 16 vCPUs, summing to 11 min.", "r²SCAN+rVV10 single point, 26 runs: from 8 s (24 atoms, 2×2×2 k-mesh) to 37 s (32 atoms, 6 k-points) on 4 vCPUs, summing to 8.7 min.", "r²SCAN DFPT permittivity and Born charges with their ground state (8 atoms, 5×5×5 k-mesh, further k-points of its own for the field's response): 41 s on 4 vCPUs (Intel Xeon 6975P-C).", "phono3py and FourPhonon, phonon Boltzmann transport with three-phonon scattering and randomly sampled four-phonon processes, after a fit of force constants to given forces (8 atoms, 1,331 three-phonon q-points): 65 s on 16 vCPUs (AMD EPYC).", "Together these used 3.9 vCPU-hours."]}}